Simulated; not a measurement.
{"formula": "CaAlF5", "space_group": "C2/c", "property": "Seebeck coefficient against doping and temperature", "of": {"carriers": "electrons"}, "method": {"name": "Boltzmann equation at a constant relaxation time, on r²SCAN's bands with spin–orbit coupling", "program": "The DFT code and BoltzTraP2 26.3.1"}, "notes": ["BoltzTraP2 interpolated the bands from 125 k-points that symmetry leaves distinct, and misses further points near the edges by about 1 meV.", "Each mass is that of one parabolic band with as many electrons and the same conductivity or Seebeck coefficient.", "The values without an axis are for grains of all orientations side by side. In so low a symmetry the axes are the conductivity's principal ones, which are found anew at each doping and temperature.", "While one sign of carrier conducts, the coefficient depends on how the relaxation time changes with energy, and not on its length. The second set of values has scattering in proportion to the density of states, which in doped crystals missed measurements by more, nearly always falling short, and sometimes had the wrong sign.", "The highest power factor is sought among the dopings of 10¹⁷ to 10²¹ per cm³ that give the coefficient the carriers' own sign, and leave the Fermi level within 0.5 eV of the gap.", "Doping only moves the Fermi level in the static crystal's bands, which is crude at 10²¹ per cm³. Phonon drag and polarons are left out, and whether the crystal can be so doped or so heated isn't calculated.", "The remaining notes are on the crystal's structure and ground state.", "The gap of a halide in r²SCAN is typically 25 to 35% too narrow, by our tests."], "caution": "Some of these results are doubtful; see the notes after them.", "structure": {"cell": {"a": 8.722, "b": 6.311, "c": 7.324, "beta": 114.95}, "sites": [["Ca", "4e", 0, 0.4553, 0.25], ["Al", "4a", 0, 0, 0], ["F", "4e", 0, 0.0598, 0.25], ["F", "8f", 0.0123, 0.2836, 0.9725], ["F", "8f", 0.2219, 0.0188, 0.6139]], "relaxed_in": "r²SCAN", "starting_structure": "a measured one from the Crystallography Open Database"}, "values": {"net_doping_per_cm3": [1e+18, 1e+19, 1e+20, 1e+21], "seebeck_coefficient_microvolt_per_K": {"300 K": [-422, -230, -78, null], "600 K": [-512, -316, -138, null], "900 K": [-565, -368, -181, null]}, "seebeck_coefficient_with_scattering_by_density_of_states_microvolt_per_K": {"300 K": [-374, -187, -54, null], "600 K": [-466, -271, -102, null], "900 K": [-518, -322, -140, null]}, "seebeck_coefficient_by_axis_microvolt_per_K": {"best conducting": {"300 K": [-422, -230, -78, null], "600 K": [-513, -316, -138, null], "900 K": [-565, -368, -181, null]}, "second": {"300 K": [-422, -230, -78, null], "600 K": [-512, -316, -138, null], "900 K": [-566, -368, -182, null]}, "third": {"300 K": [-422, -230, -78, null], "600 K": [-512, -316, -137, null], "900 K": [-565, -368, -181, null]}}, "conductivity_over_relaxation_time_1e18_per_ohm_m_s": {"300 K": [0.048, 0.48, 4.7, null], "600 K": [0.048, 0.48, 4.7, null], "900 K": [0.047, 0.47, 4.6, null]}, "conductivity_over_relaxation_time_by_axis_1e18_per_ohm_m_s": {"best conducting": {"300 K": [0.05, 0.5, 4.9, null], "600 K": [0.049, 0.49, 4.8, null], "900 K": [0.048, 0.48, 4.8, null]}, "second": {"300 K": [0.049, 0.49, 4.8, null], "600 K": [0.049, 0.48, 4.8, null], "900 K": [0.048, 0.48, 4.7, null]}, "third": {"300 K": [0.046, 0.46, 4.5, null], "600 K": [0.045, 0.45, 4.5, null], "900 K": [0.045, 0.45, 4.4, null]}}, "fermi_level_above_the_conduction_band_bottom_eV": {"300 K": [-0.06, 0.01, 0.13, null], "600 K": [-0.18, -0.05, 0.11, null], "900 K": [-0.31, -0.13, 0.09, null]}, "conductivity_mass_in_electron_masses": {"300 K": [0.58, 0.58, 0.59, null], "600 K": [0.59, 0.59, 0.6, null], "900 K": [0.6, 0.6, 0.61, null]}, "seebeck_mass_in_electron_masses": {"300 K": [0.58, 0.58, 0.58, null], "600 K": [0.58, 0.58, 0.58, null], "900 K": [0.58, 0.58, 0.58, null]}, "highest_power_factor_over_relaxation_time_1e10_W_per_m_K2_s": {"300 K": 3.2, "600 K": 8.9, "900 K": 16}, "doping_at_that_power_factor_per_cm3": {"300 K": 4e+19, "600 K": 1e+20, "900 K": 2e+20}, "seebeck_coefficient_at_that_power_factor_microvolt_per_K": {"300 K": -130, "600 K": -132, "900 K": -133}, "gap_of_these_bands_eV": 8.21}, "ground_state": {"method": "r²SCAN", "program": "dft", "energy_above_hull_meV_per_atom": 5, "magnetic_order": "none"}, "notes_on_the_results": {"notes": ["The bands have a gap of 8.21 eV, against a gap of 8.21 eV without spin–orbit coupling.", "Within 0.3 eV of their bottom, the conduction bands have minima at Γ (one valley).", "A null Seebeck coefficient at one doping is where the Fermi level would lie over 0.5 eV beyond the gap, which wasn't calculated."], "on_the_method": {"known_error": "In our only tests with gaps over 1 eV in r²SCAN, on three oxides and TiCoSb, whose gaps reach 2.2 eV, it fell short of all 14 measured coefficients, typically by a third."}}, "run_times": {"this_property": ["r²SCAN+SOC single point with band energies, 3 runs (14 atoms, 60 k-points): from 8 s (bands at 5 k-points) to 22 s (bands at 72 k-points) on 16 vCPUs (AMD EPYC), summing to 46 s.", "BoltzTraP2, band interpolation and Boltzmann transport (14 atoms, 12 bands, 125 irreducible k-points): 6 s on 4 vCPUs (Intel Xeon).", "BoltzTraP2, band interpolation and search for valleys (14 atoms, 12 bands, 125 irreducible k-points): 3 s on 4 vCPUs (Intel Xeon).", "Together these used 13 vCPU-minutes."]}}